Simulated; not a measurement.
{"formula": "Fe5(PO4)2(P2O7)2", "space_group": "P2_1", "property": "refractive index and optical absorption", "method": {"name": "r²SCAN+U by independent particles, moved to HSE06's gap, without excitons, local fields, phonons or spin–orbit coupling", "program": "dft", "known_error": "We have no test on magnets, and in our tests on 54 other crystals with direct gaps over 1.2 eV, it missed the refractive index measured below the gap by 3% on average."}, "notes": ["In a magnet one shift for all transitions is crude, and those within an ion's own shell, which colour many such crystals, are missing.", "HSE06 can hold up moments and open a false gap in a compound that is really a metal, as many with one d electron or a mixed valence are.", "The onsets share the error of HSE06's gap. In our tests on 44 magnetic insulators of 3d metals, HSE06 missed the measured gap, mostly an edge of absorption, by 0.7 eV on average, and was usually too wide.", "Coordinates of k are in the reciprocal axes of the conventional cell.", "The remaining notes are on the crystal's structure and ground state.", "In our tests on oxides, the gap in r²SCAN with a U missed measured ones by 0.5 eV on average, and was about as often too wide as too narrow.", "r²SCAN+U can choose the wrong magnetic order, or give one to a crystal that really has none.", "With a U, an order of the d orbitals can distort a crystal far more than it really does."], "caution": "Some of these results are doubtful; see the notes after them.", "structure": {"cell": {"a": 10.44, "b": 6.799, "c": 12.436, "beta": 105.37}, "sites": [["Fe", "2a", 0.0451, 0, 0.1406], ["Fe", "2a", 0.0507, 0.7037, 0.3327], ["Fe", "2a", 0.2598, 0.7128, 0.002], ["Fe", "2a", 0.4488, 0.7215, 0.6708], ["Fe", "2a", 0.4499, 0.4364, 0.8593], ["P", "2a", 0.0254, 0.4617, 0.0847], ["P", "2a", 0.1486, 0.9003, 0.5817], ["P", "2a", 0.1686, 0.5924, 0.7406], ["P", "2a", 0.3285, 0.8434, 0.2582], ["P", "2a", 0.3507, 0.5329, 0.4178], ["P", "2a", 0.4687, 0.9688, 0.9088], ["O", "2a", 0.0194, 0.632, 0.1619], ["O", "2a", 0.0673, 0.4352, 0.7557], ["O", "2a", 0.0779, 0.2747, 0.1484], ["O", "2a", 0.0917, 0.0739, 0.6302], ["O", "2a", 0.094, 0.7077, 0.6317], ["O", "2a", 0.0937, 0.8824, 0.4572], ["O", "2a", 0.1083, 0.5135, 0.9998], ["O", "2a", 0.1106, 0.9251, 0.0058], ["O", "2a", 0.1904, 0.7301, 0.8394], ["O", "2a", 0.1925, 0.9214, 0.2662], ["O", "2a", 0.199, 0.5289, 0.379], ["O", "2a", 0.2953, 0.5102, 0.7221], ["O", "2a", 0.2988, 0.8971, 0.6198], ["O", "2a", 0.3065, 0.6968, 0.164], ["O", "2a", 0.3879, 0.9193, 0.9956], ["O", "2a", 0.3911, 0.5023, 0.0058], ["O", "2a", 0.3945, 0.7376, 0.3717], ["O", "2a", 0.4057, 0.5476, 0.542], ["O", "2a", 0.4113, 0.369, 0.3655], ["O", "2a", 0.4167, 0.1503, 0.843], ["O", "2a", 0.4241, 0.0046, 0.2466], ["O", "2a", 0.4725, 0.7896, 0.8352]], "relaxed_in": "r²SCAN+U (U = 2.5 eV on Fe)", "starting_structure": "a calculated one from the Materials Project"}, "values": {"refractive_index_at_long_wavelengths": 1.79, "electronic_permittivity": 3.2, "refractive_index_at_589_nm": 1.83, "refractive_index_at_589_nm_by_polarisation": {"along b": 1.82, "at 6° from c": 1.83, "nearly perpendicular to the bc plane": 1.85}, "birefringence_at_long_wavelengths": 0.034, "birefringence_at_589_nm": 0.026, "abbe_number": null, "onset_of_direct_absorption_at_1_per_μm_eV": 1.48, "onset_above_band_gap_eV": 0.44, "onset_of_direct_absorption_at_10_per_μm_eV": 3.53, "direct_absorption_at_589_nm_per_μm": 0.049, "efficiency_of_an_ideal_solar_cell_0.5_μm_thick_by_direct_absorption_percent": 8.9}, "ground_state": {"method": "r²SCAN+U", "program": "dft", "energy_above_hull_meV_per_atom": 19, "magnetic_order": "ferrimagnetic"}, "notes_on_the_results": {"notes": ["Every transition is moved up by 0.48 eV, which makes the least direct gap 1.04 eV, as in HSE06. That is also its band gap.", "The transition across r²SCAN+U's least direct gap, at the zone-boundary point k = (0.5, 0.5, 0), is forbidden or nearly so: its Kane energy 2|p|²/m is under 0.01 eV. No transition at that point up to 3.0 eV higher has a mean Kane energy of 1 eV.", "Direct absorption that is under 1 per μm, but can still matter in a thick piece, begins at the least direct gap of 1.04 eV.", "Some polarisation reaches 1 per μm at 1.04 eV, and each has done so by 1.48 eV. But they don't all reach it at once until 2.82 eV.", "Up to 8 eV, the mean ε₂, smoothed by 0.1 eV, has peaks of 0.26 at 1.6 eV, 0.55 at 2.8 eV and 1.7 at 4.0 eV.", "Light of 589 nm lies above the direct gap, so the index there is the real part of a complex one, which we haven't tested and which can change fast with the wavelength. The mean index rises by 0.1364 from 656 to 486 nm, for an Abbe number of 6.1, which doesn't count, since the crystal absorbs at or near those wavelengths.", "Sunlight (AM1.5G) offers 46.2 mA/cm² above the band gap of 1.04 eV, of which a film 500 nm thick on a mirror, with no reflection at its front, absorbs 13.6. With only the radiative loss of a perfect absorber with that gap, a film's efficiency would be 8.9%.", "The remaining notes are on the crystal's structure and ground state.", "The crystal's relaxation began in space group P2_1/c with 66 atoms in the primitive cell, and didn't keep that symmetry."]}, "run_times": {"this_property": ["HSE06 single point with band energies, 2 runs (66 atoms, 9 k-points, bands at 7 k-points, spin-polarised): 6.0 to 7.4 min each on 32 vCPUs (Intel Xeon).", "PBEsol+U single point, 2 runs (66 atoms, 9 k-points, spin-polarised): 26 to 31 s each on 16 vCPUs (Intel Xeon).", "PBEsol+U search for the lowest filling of the orbitals (66 atoms, 9 k-points, spin-polarised, light settings): 2.0 min on 16 vCPUs (AMD EPYC).", "r²SCAN+U single point with independent-particle optics (66 atoms, 50 k-points, 482 bands, k·p interpolation between the k-points, spin-polarised): 12 min on 16 vCPUs (Intel Xeon).", "r²SCAN+U single point with independent-particle optics (66 atoms, 50 k-points, 1 k-point for the optics, 132 empty bands, spin-polarised): 22 min on 16 vCPUs (Intel Xeon).", "Together these used 17 vCPU-hours."]}}